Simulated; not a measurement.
{"formula": "AgInGa6", "space_group": "Pmm2", "property": "optical response and colour of a metal", "method": {"name": "r²SCAN", "program": "dft", "known_error": "In our tests on 21 metals, its reflectance near 633 nm missed the measured one by 4 percentage points in the median, but by 19 to 28 in copper, TiN and AuAl₂, and in an earlier test by 38 in VN."}, "notes": ["The spectrum is that of independent particles, without local fields or spin–orbit coupling. The free electrons' damping isn't calculated, but taken as 0.1 eV. The transitions between bands are smeared by 0.1 eV, and their lifetimes, which would smooth peaks and dips, are left out.", "A reflectance is a flat surface's at normal incidence, and the colour is that of its mirror reflection in daylight. They and ε are means over polarisations. The film is free-standing and has that mean ε, and the sunlight is AM1.5G. The sphere is far smaller than the wavelength, and a value for a range is a mean over photon energy. The dip is the lowest clear local minimum from 390 to 750 nm, and its place is only rough.", "The lowest plasmon is taken as the first energy at which ε₁ rises through zero with an ε₂ under 2, or under 5 if that zero is sharp. The strongest peak of energy loss can lie far higher. Over 8 eV ε₁ often grazes zero, so the plasmon can be many eV wide, and another zero could have counted. Its energy hasn't been tested against measurement."], "structure": {"cell": {"a": 3.207, "b": 5.769, "c": 8.245}, "sites": [["Ag", "1a", 0, 0, 0], ["In", "1d", 0.5, 0.5, 0.253], ["Ga", "1b", 0, 0.5, 0.9628], ["Ga", "1c", 0.5, 0, 0.2719], ["Ga", "2g", 0, 0.2427, 0.5063], ["Ga", "2h", 0.5, 0.238, 0.7688]], "relaxed_in": "r²SCAN", "starting_structure": "a calculated one from the Alexandria database"}, "values": {"unscreened_plasma_energy_of_free_electrons_eV": 7.73, "least_unscreened_plasma_energy_over_polarisations_eV": 6.5, "polarisation_of_plasmon_and_onset": "along a", "lowest_plasmon_eV": 12.57, "interband_onset_eV": null, "reflectance_percent": {"450 nm": 83, "550 nm": 83, "633 nm": 81, "650 nm": 80}, "permittivity_at_633_nm": {"ε1": -35, "ε2": 37}, "dip_in_reflectance": {"wavelength_nm": 710, "reflectance_percent": 79}, "interband_ε2": {"0.5 eV": 132, "0.75 eV": 81, "1 eV": 70, "1.25 eV": 54, "1.5 eV": 44, "2 eV": 35, "3 eV": 11, "5 eV": 2.2}, "plasmonic_quality_−ε1/ε2_at_633_nm": 0.93, "colour_CIELAB": {"L*": 93, "a*": -1, "b*": 0, "C*": 1}, "sunlight_absorbed_by_an_opaque_piece_percent": 17, "daylight_through_a_10_nm_film_percent": 9, "width_of_hyperbolic_range_eV": 0.0, "absorption_of_a_small_sphere_in_water_um2_per_um3": {"400 to 700 nm": 5.0, "700 to 1350 nm": 1.8}, "mean_interband_ε2_from_800_to_2500_nm": 71}, "ground_state": {"method": "r²SCAN", "program": "dft", "energy_above_hull_meV_per_atom": 106, "magnetic_order": "none"}, "notes_on_the_results": {"notes": ["The free electrons' plasma energy is 7.73 eV (9.1 along a, 7.4 along b and 6.5 along c). The plasmon is given for light polarised along a, where the crystal conducts best. With the transitions between bands, the lowest plasmon lies at 12.57 eV, where that polarisation's ε₁ rises through zero and ε₂, with the free electrons' part, is 0.33.", "For light polarised along a, the ε₂ of the transitions between bands is already over 1 at 0.3 eV, the lowest energy that is looked at, so no onset is given. A clear window, in which it stays under 1 just above the plasmon, is looked for only where the plasmon lies under 5 eV.", "At 633 nm, by axis, ε is −50 + 24i along a, −29 + 41i along b and −26 + 48i along c. Depending on the polarisation, it reflects 89% along a, 77% along b and 76% along c, a contrast of 13 points.", "The absorption of a small sphere of it in water has no strong, clear peak between 0.5 and 5 eV, but rises to 60 μm² per μm³ by 5 eV. The sphere's plasmon needs ε₁ near −3.5 and a small ε₂."]}, "run_times": {"this_property": ["r²SCAN single point with independent-particle optics (8 atoms, 396 k-points, 198-point k-mesh for the optics, 104 bands, k·p interpolation between the k-points): 1.9 min on 4 vCPUs (AMD EPYC)."]}}